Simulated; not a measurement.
{"formula": "Cs2AlP3O10", "space_group": "P2_1/c", "property": "electric field gradients and quadrupole couplings", "method": {"name": "r²SCAN", "program": "dft", "known_error": "In our tests on 74 crystals, 83 quadrupole couplings of various elements lay typically 10% from the measured ones, and within 25% four times in five, though small ones can be far off."}, "notes": ["The gradients are for atoms at rest. Vzz is the tensor's principal value of largest size. A coupling is the size of eQVzz/h, for the isotope's tabulated quadrupole moment Q (Stone, IAEA, INDC(NDS)-0833, 2021). A site's number counts its element's sites in the structure's order.", "The remaining notes are on the crystal's structure and ground state.", "The gap in r²SCAN is typically 20 to 30% too narrow, by our tests."], "caution": "Some of these results are doubtful; see the notes after them.", "values": {"sites": {"Cs1": {"Vzz_1e21_V_per_m2": -4.46, "asymmetry": 0.99, "isotope": "133Cs", "quadrupole_coupling_size_MHz": 0.37, "highest_NQR_line_MHz": 0.071}, "Cs2": {"Vzz_1e21_V_per_m2": 6.13, "asymmetry": 0.23, "isotope": "133Cs", "quadrupole_coupling_size_MHz": 0.509, "highest_NQR_line_MHz": 0.108}, "Al": {"Vzz_1e21_V_per_m2": 0.39, "asymmetry": 0.78, "Vzz_axis": "at 50° to its shortest bond (to O)", "isotope": "27Al", "quadrupole_coupling_size_MHz": 1.37, "highest_NQR_line_MHz": 0.377}, "P1": {"Vzz_1e21_V_per_m2": 7.81, "asymmetry": 0.55}, "P2": {"Vzz_1e21_V_per_m2": -7.07, "asymmetry": 0.51}, "P3": {"Vzz_1e21_V_per_m2": 6.2, "asymmetry": 0.11}, "O1": {"Vzz_1e21_V_per_m2": 7.55, "asymmetry": 0.27, "isotope": "17O", "quadrupole_coupling_size_MHz": 4.68, "highest_NQR_line_MHz": 1.38}, "O2": {"Vzz_1e21_V_per_m2": 7.34, "asymmetry": 0.04, "isotope": "17O", "quadrupole_coupling_size_MHz": 4.54, "highest_NQR_line_MHz": 1.36}, "O3": {"Vzz_1e21_V_per_m2": 12.6, "asymmetry": 0.43, "isotope": "17O", "quadrupole_coupling_size_MHz": 7.78, "highest_NQR_line_MHz": 2.26}, "O4": {"Vzz_1e21_V_per_m2": 9.71, "asymmetry": 0.38, "isotope": "17O", "quadrupole_coupling_size_MHz": 6.01, "highest_NQR_line_MHz": 1.75}, "O5": {"Vzz_1e21_V_per_m2": 10.2, "asymmetry": 0.33, "isotope": "17O", "quadrupole_coupling_size_MHz": 6.32, "highest_NQR_line_MHz": 1.86}, "O6": {"Vzz_1e21_V_per_m2": 8.6, "asymmetry": 0.34, "isotope": "17O", "quadrupole_coupling_size_MHz": 5.32, "highest_NQR_line_MHz": 1.56}, "O7": {"Vzz_1e21_V_per_m2": 12.2, "asymmetry": 0.56, "isotope": "17O", "quadrupole_coupling_size_MHz": 7.53, "highest_NQR_line_MHz": 2.14}, "O8": {"Vzz_1e21_V_per_m2": 9.94, "asymmetry": 0.05, "isotope": "17O", "quadrupole_coupling_size_MHz": 6.15, "highest_NQR_line_MHz": 1.84}, "O9": {"Vzz_1e21_V_per_m2": 9.62, "asymmetry": 0.34, "isotope": "17O", "quadrupole_coupling_size_MHz": 5.95, "highest_NQR_line_MHz": 1.75}, "O10": {"Vzz_1e21_V_per_m2": 9.9, "asymmetry": 0.03, "isotope": "17O", "quadrupole_coupling_size_MHz": 6.13, "highest_NQR_line_MHz": 1.84}}}, "structure": {"cell": {"a": 12.343, "b": 9.024, "c": 9.446, "beta": 94.89}, "sites": [["Cs", "4e", 0.0409, 0.1078, 0.24], ["Cs", "4e", 0.3549, 0.1218, 0.9968], ["Al", "4e", 0.3527, 0.6493, 0.8545], ["P", "4e", 0.1957, 0.7108, 0.5662], ["P", "4e", 0.2406, 0.0304, 0.5757], ["P", "4e", 0.4515, 0.5827, 0.1778], ["O", "4e", 0.0829, 0.6513, 0.5497], ["O", "4e", 0.1749, 0.161, 0.6079], ["O", "4e", 0.1823, 0.6163, 0.1205], ["O", "4e", 0.2522, 0.7205, 0.4294], ["O", "4e", 0.2687, 0.6353, 0.6824], ["O", "4e", 0.2723, 0.0146, 0.4255], ["O", "4e", 0.3515, 0.0362, 0.6782], ["O", "4e", 0.4361, 0.6899, 0.2978], ["O", "4e", 0.4437, 0.6531, 0.0323], ["O", "4e", 0.4483, 0.5089, 0.7828]], "relaxed_in": "r²SCAN", "starting_structure": "a measured one from the Crystallography Open Database"}, "ground_state": {"method": "r²SCAN", "program": "dft", "energy_above_hull_meV_per_atom": 0, "magnetic_order": "none"}, "notes_on_the_results": {"notes": ["By Löwdin's projections, Al's p orbital along the axis of Vzz holds 0.41 electrons, and the two across it 0.41 each on average. These counts move charge from anions to cations, so they compare only between sites with like neighbours, and to about 0.03 electron. In our tests an imbalance of under 0.2 electron followed the gradient poorly.", "Where the asymmetry is near 1, Vzz's sign and axis say little."]}, "run_times": {"this_property": ["r²SCAN single point with electric field gradients (64 atoms, 40 k-points): 36 s on 16 vCPUs (AMD EPYC).", "r²SCAN single point (64 atoms, 40 k-points): 84 s on 16 vCPUs (AMD EPYC).", "Together these used 32 vCPU-minutes."]}}